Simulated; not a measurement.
{"formula": "CoSbO2Br", "space_group": "P2_1/m", "property": "band gap", "method": {"name": "HSE06, without phonons or spin–orbit coupling, but for the values that name the coupling", "program": "dft", "known_error": "In our tests on 44 magnetic insulators of 3d metals, HSE06 missed the measured gap, mostly an edge of absorption, by 0.7 eV on average, and was usually too wide."}, "notes": ["Whether the gap is direct is judged in the zone of the magnetic cell, which is twice as large as the crystal's primitive cell and folds its bands.", "Excitations within a partly filled d shell can absorb light far below this gap.", "That is with the moments along c, and is only an estimate, since a magnet's band edges may be other states in the two methods.", "The remaining notes are on the crystal's structure and ground state.", "r²SCAN+U+rVV10 can choose the wrong magnetic order, or give one to a crystal that really has none."], "caution": "The crystal's structure or ground state is in some doubt; see the notes after the results.", "values": {"band_gap_eV": 3.33, "gap_type": "indirect", "least_direct_gap_eV": 3.37, "band_gap_with_spin_orbit_eV": 3.3, "sizes_of_the_largest_moments_within_atomic_spheres_μB": {"Co": 2.61}}, "structure": {"cell": {"a": 6.069, "b": 3.777, "c": 7.525, "beta": 76.47}, "sites": [["Co", "2e", 0.1572, 0.25, 0.0808], ["Sb", "2e", 0.1774, 0.25, 0.6032], ["O", "2e", -0.0095, 0.25, 0.8639], ["O", "2e", 0.9861, 0.25, 0.392], ["Br", "2e", 0.5306, 0.25, 0.182]], "relaxed_in": "r²SCAN+U+rVV10 (U = 2.3 eV on Co)", "starting_structure": "a calculated one from the Alexandria database"}, "ground_state": {"method": "r²SCAN+U+rVV10", "program": "dft", "energy_above_hull_meV_per_atom": 47, "band_gap_eV": 2.53, "band_gap_with_spin_orbit_eV": 2.49, "magnetic_order": "antiferromagnetic"}, "notes_on_the_results": {"notes": ["The gap with spin–orbit coupling is HSE06's, less the 0.03 eV that the coupling takes from the gap in r²SCAN+U+rVV10 on this structure.", "The remaining notes are on the crystal's structure and ground state.", "The crystal's relaxation moved far from the starting structure.", "The lowest calculated mixture of competing phases rests on the fitted energy of Co, with which that metal's compounds are usually off by 0.1 eV for each of its atoms, and seldom by over 0.3. Alloys and other metal-rich compounds of Co are left out in r²SCAN+U+rVV10, and one of them might lower the mixture.", "In its magnetic order, a distortion strains the crystal by up to 0.2%, which is averaged out in the structure that is given."]}, "run_times": {"this_property": ["HSE06 single point with band energies (20 atoms, 24 k-points, bands at 5 k-points, spin-polarised): 89 s on 16 vCPUs (Intel Xeon)."]}}